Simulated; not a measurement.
{"formula": "Ba3Ho2P4S16", "space_group": "Pbcn", "property": "relaxed structure and ground state", "method": {"name": "PBE", "program": "VASP 6.6.1", "in_general": "The crystal is relaxed with density functional theory in VASP, a plane-wave PAW code, using PBE, a GGA functional, with spin. DFT starts from a learned potential's guess (PET-MAD or PET-OMat) where that lies near the starting structure, and from the starting structure too where the guess goes far. A few collinear magnetic orders are tried wherever a moment survives, and the relaxation keeps the starting symmetry unless such an order lowers it. All this is at 0 K, for perfectly ordered crystals, without zero-point energy, spin–orbit coupling, a Hubbard U or long-range dispersion forces. VASP gives the energies, forces and stresses, and our own optimiser moves the atoms and the cell, with the stress corrected for the finite cutoff.", "caveats": ["Holding 4f in the core can leave false steps in formation energy against La and Lu, which keep it in the valence. We haven't measured them in PBE. A frozen 4f shell overstates the lanthanides' contraction. In our r²SCAN tests against measured cells, insulators' volumes were typically 2% too large with Pr or Nd and 1 to 2% too small with Dy to Tm, against 0.5% too large with Y, La or Lu.", "Our PAW files hold the 4f electrons of Ho in the core, as those of a trivalent ion, so its 4f moments and levels are left out unless a method treats that shell by name."]}, "notes": ["Ho is calculated as trivalent, with its 4f electrons held in the core, so their moment and levels are left out.", "Holding 4f in the core can leave false steps in formation energy against La and Lu, which keep it in the valence. We haven't measured them in PBE. A frozen 4f shell overstates the lanthanides' contraction. In our r²SCAN tests against measured cells, insulators' volumes were typically 2% too large with Pr or Nd and 1 to 2% too small with Dy to Tm, against 0.5% too large with Y, La or Lu."], "values": {"volume_Å3_per_atom": 25.77, "density_g_per_cm3": 3.55, "formation_energy_eV_per_atom": -1.187, "band_gap_eV": 2.38, "least_direct_gap_eV": 2.39, "magnetic_order_without_4f_moments": "none"}, "structure": {"cell": {"a": 19.396, "b": 10.417, "c": 12.755}, "sites": [["Ba", "4c", 0, 0.1142, 0.25], ["Ba", "8d", 0.2264, 0.2086, 0.6033], ["Ho", "8d", 0.073, 0.3734, 0.8871], ["P", "8d", 0.1021, 0.495, 0.1401], ["P", "8d", 0.1311, 0.0662, 0.95], ["S", "8d", 0.0164, 0.3877, 0.0984], ["S", "8d", 0.0321, 0.1228, 0.9143], ["S", "8d", 0.0679, 0.3211, 0.6703], ["S", "8d", 0.1479, 0.0715, 0.1107], ["S", "8d", 0.1498, 0.1112, 0.3913], ["S", "8d", 0.1511, 0.4342, 0.2702], ["S", "8d", 0.1666, 0.495, 0.5138], ["S", "8d", 0.1909, 0.2126, 0.8845]], "relaxed_in": "PBE", "starting_structure": "a measured one from the Crystallography Open Database", "before_relaxation": {"space_group": "Pbcn", "cell": {"a": 19.088, "b": 10.248, "c": 12.565}, "sites": [["Ba", "4c", 0, 0.1194, 0.25], ["Ba", "8d", 0.2275, 0.2105, 0.6114], ["Ho", "8d", 0.0733, 0.372, 0.8869], ["P", "8d", 0.1023, 0.4949, 0.1396], ["P", "8d", 0.131, 0.0621, 0.9515], ["S", "8d", 0.0157, 0.3869, 0.0988], ["S", "8d", 0.0315, 0.1194, 0.9145], ["S", "8d", 0.0691, 0.3194, 0.6691], ["S", "8d", 0.1469, 0.0697, 0.113], ["S", "8d", 0.1502, 0.1173, 0.3942], ["S", "8d", 0.1522, 0.4328, 0.2698], ["S", "8d", 0.1677, 0.494, 0.5137], ["S", "8d", 0.1921, 0.2078, 0.8853]]}}, "measured": ["The calculation began from the structure of COD 4000673 (Klawitter et al., Chemistry of Materials, 2005, doi:10.1021/cm051860n)."], "notes_on_the_results": {"notes": ["Relaxed Ba₃Ho₂P₄S₁₆: space group Pbcn, 100 atoms in the primitive cell, 25.77 Å³ per atom, 3.55 g/cm³", "Neighbours: Ba1 has 8 S at 3.30 to 3.46 Å [distorted BaS₈ cube]. Ba2 has 9 S at 3.25 to 3.65 Å. Ho has 8 S at 2.75 to 3.04 Å. P1 and P2 have 4 S at 2.01 to 2.09 Å. S1 and S3 have 1 P at 2.06 to 2.07 Å, 2 Ho at 2.82 to 3.04 Å and 1 Ba at 3.40 to 3.46 Å. S2 and S6 have 1 P at 2.01 to 2.06 Å, 1 Ho at 2.75 to 2.92 Å and 1 Ba at 3.30 to 3.52 Å. S4 has 1 P at 2.08 Å and 3 Ba (1 at 3.29, 1 at 3.35 and 1 at 3.40 Å). S5 has 1 P at 2.03 Å and 2 Ba at 3.25 and 3.42 Å. S7 and S8 have 1 P at 2.04 to 2.09 Å, 1 Ho at 2.79 to 2.83 Å and 2 Ba at 3.25 to 3.65 Å. The shortest Ba–P distance is 3.93 Å.", "Formation energy: −1.187 eV per atom, from bcc Ba (space group Im-3m), hcp Ho (space group P6_3/mmc), black P (space group Cmce; measured enthalpies usually start from red P or else from white P, which lies higher) and orthorhombic S₈ (space group Fddd).", "Magnetism: no moments survive from a start with parallel spins. Ho's 4f moment is left out, since its 4f electrons are held in the core.", "Band gap (PBE): 2.38 eV, indirect, from Γ to a point near k = (0.03, 0.24, 0.22). At their nearest, the two edges' k-points lie 0.18 Å⁻¹ apart. The least direct gap is 2.39 eV, at a point near k = (0, 0, 0.17). Here k is in the reciprocal axes of the conventional cell."]}, "run_times": {"this_calculation": ["The learned potential PET-OMat, first guess at the structure, which DFT may not use (100 atoms): 23 s on 4 vCPUs (AMD EPYC).", "VASP, PBE single point, 2 runs (100 atoms): 27 min (4 k-points, spin-polarised, light settings) and 35 min (12 k-points) on 32 vCPUs (AMD EPYC).", "The learned potential PET-OMat, finite-difference Hessian to precondition DFT's relaxation (100 atoms): 23 s on 4 vCPUs (AMD EPYC).", "VASP, PBE relaxation (100 atoms, 4 k-points, 4 steps): 57 min on 32 vCPUs (AMD EPYC).", "VASP, PBE single point with band energies (100 atoms, 4 k-points, bands at 73 k-points): 3.6 h on 32 vCPUs (AMD EPYC).", "Together these used 177 vCPU-hours."]}}